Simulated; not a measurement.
{"formula": "V2Cr4Si5", "space_group": "Ibam", "property": "a calculation that gave no result", "of": {"calculation": "magnetocrystalline anisotropy", "settings": {"functional": "r2SCAN", "self-consistent": false}}, "method": {"name": "magnetocrystalline anisotropy, for the crystal as relaxed in r²SCAN", "program": "dft"}, "notes": ["The remaining notes are on the crystal's structure and ground state.", "r²SCAN puts the magnetic metals Cr, Fe and Co too low in energy beside many of their compounds, so one that has been made can seem unstable, most of all where that element is among its competing phases.", "r²SCAN can give a metal moments that are too large, or that the real one lacks, and can choose the wrong order."], "structure": {"cell": {"a": 7.336, "b": 15.467, "c": 4.728}, "sites": [["V", "8j", 0.1171, 0.1424, 0], ["Cr", "8g", 0, 0.308, 0.25], ["Cr", "8j", 0.2453, 0.4376, 0], ["Si", "4a", 0, 0, 0.25], ["Si", "8j", 0.0861, 0.5655, 0], ["Si", "8j", 0.2036, 0.7878, 0]], "relaxed_in": "r²SCAN", "starting_structure": "a guess, made by putting other elements into another crystal's structure, and relaxing or resizing it with learned potentials"}, "ground_state": {"method": "r²SCAN", "program": "dft", "energy_above_hull_meV_per_atom": 3, "magnetic_order": "ferromagnetic"}, "notes_on_the_results": {"notes": ["The anisotropy is not settled, since the spins' response to spin–orbit coupling comes out unstable. An unstable response may be the method's fault, or the calculated collinear order may be no minimum."]}, "run_times": {"this_calculation": ["r²SCAN single point with force-theorem magnetic anisotropy, stopped by an error, 3 runs (22 atoms, 135 k-points, spin-polarised): 58 s to 1.7 min each on 16 vCPUs, summing to 4.0 min."]}}